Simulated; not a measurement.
{"formula": "Ba2Ga4SnGe3", "space_group": "P-4m2", "property": "optical response and colour of a metal", "method": {"name": "r²SCAN", "program": "dft", "known_error": "In our tests on 21 metals, its reflectance near 633 nm missed the measured one by 4 percentage points in the median, but by 19 to 28 in copper, TiN and AuAl₂, and in an earlier test by 38 in VN."}, "notes": ["The spectrum is that of independent particles, without local fields or spin–orbit coupling. The free electrons' damping isn't calculated, but taken as 0.1 eV. The transitions between bands are smeared by 0.1 eV, and their lifetimes, which would smooth peaks and dips, are left out.", "A reflectance is a flat surface's at normal incidence, and the colour is that of its mirror reflection in daylight. They and ε are means over polarisations. The film is free-standing and has that mean ε, and the sunlight is AM1.5G. The sphere is far smaller than the wavelength, and a value for a range is a mean over photon energy. The dip is the lowest clear local minimum from 390 to 750 nm, and its place is only rough.", "The lowest plasmon is taken as the first energy at which ε₁ rises through zero with an ε₂ under 2, or under 5 if that zero is sharp. The strongest peak of energy loss can lie far higher. Over 8 eV ε₁ often grazes zero, so the plasmon can be many eV wide, and another zero could have counted. Its energy hasn't been tested against measurement.", "The remaining notes are on the crystal's structure and ground state.", "r²SCAN puts grey tin, the reference for Sn, about 0.1 eV per atom too far below white tin, the metal (against the real difference in Mehl et al., arXiv:2010.07168). So a metal's formation energy can be about 0.1 eV too high for each Sn atom, as our fit to measured intermetallics also finds, with a wide scatter. That changes its energy above the hull only where elemental Sn is a competing phase."], "structure": {"cell": {"a": 4.895, "c": 10.057}, "sites": [["Ba", "2g", 0, 0.5, 0.2434], ["Ga", "1a", 0, 0, 0], ["Ga", "1b", 0.5, 0.5, 0], ["Ga", "2g", 0, 0.5, 0.6277], ["Sn", "1c", 0.5, 0.5, 0.5], ["Ge", "1d", 0, 0, 0.5], ["Ge", "2g", 0, 0.5, 0.8838]], "relaxed_in": "r²SCAN", "starting_structure": "a calculated one from the Alexandria database"}, "values": {"unscreened_plasma_energy_of_free_electrons_eV": 5.51, "least_unscreened_plasma_energy_over_polarisations_eV": 1.58, "polarisation_of_plasmon_and_onset": "across c", "lowest_plasmon_eV": 12.06, "interband_onset_eV": null, "reflectance_percent": {"450 nm": 61, "550 nm": 56, "633 nm": 54, "650 nm": 54}, "permittivity_at_633_nm": {"ε1": 5.1, "ε2": 20}, "dip_in_reflectance": {"wavelength_nm": 610, "reflectance_percent": 54}, "interband_ε2": {"0.5 eV": 29, "0.75 eV": 22, "1 eV": 21, "1.25 eV": 16, "1.5 eV": 17, "2 eV": 20, "3 eV": 20, "5 eV": 6.1}, "colour_CIELAB": {"L*": 80, "a*": -1, "b*": -4, "C*": 4}, "sunlight_absorbed_by_an_opaque_piece_percent": 38, "daylight_through_a_10_nm_film_percent": 18, "width_of_hyperbolic_range_eV": 0.69, "absorption_of_a_small_sphere_in_water_um2_per_um3": {"400 to 700 nm": 11, "700 to 1350 nm": 4.6}, "mean_interband_ε2_from_800_to_2500_nm": 20}, "ground_state": {"method": "r²SCAN", "program": "dft", "energy_above_hull_meV_per_atom": 92, "magnetic_order": "none"}, "notes_on_the_results": {"notes": ["The free electrons' plasma energy is 5.51 eV (6.7 across c and 1.6 along c). The plasmon is given for light polarised across c, where the crystal conducts best. With the transitions between bands, the lowest plasmon lies at 12.06 eV, where that polarisation's ε₁ rises through zero and ε₂, with the free electrons' part, is 0.45.", "Up to 8 eV, the mean ε₂ of the transitions between bands has a local peak of 27 at 2.4 eV. For light polarised across c, the ε₂ of the transitions between bands is already over 1 at 0.3 eV, the lowest energy that is looked at, so no onset is given. A clear window, in which it stays under 1 just above the plasmon, is looked for only where the plasmon lies under 5 eV.", "At 633 nm, by axis, ε is −2.9 + 20i across c and 21 + 18i along c. Depending on the polarisation, it reflects 57% across c and 49% along c, a contrast of 8 points.", "The absorption of a small sphere of it in water has no strong, clear peak between 0.5 and 5 eV, but rises to 74 μm² per μm³ by 5 eV. The sphere's plasmon needs ε₁ near −3.5 and a small ε₂.", "From 0.57 eV to 1.26 eV the crystal is hyperbolic: ε₁ is negative for one polarisation and positive for another, and in both larger in size than ε₂. The loss matters least at 0.80 eV, where ε is −60 + 34i across c and 21 + 11i along c. Its lower end is set by the positive ε₁, and just beyond it ε is 13 + 14i along c. Its upper end is set by the negative ε₁, and just beyond it ε is −18 + 18i across c."]}, "run_times": {"this_property": ["r²SCAN single point with independent-particle optics (10 atoms, 294 k-points, 147-point k-mesh for the optics, 144 bands, k·p interpolation between the k-points): 1.7 min on 4 vCPUs (AMD EPYC)."]}}